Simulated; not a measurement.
{"formula": "SrHo2CuO5", "space_group": "Pnma", "property": "relaxed structure and formation energy", "method": {"name": "r²SCAN", "program": "our DFT code", "known_error": "On compounds of trivalent lanthanides with 4f in the core in our tests, it missed measured volumes by 1.5% and five formation enthalpies by 0.1 eV per atom on average. Its competing phases and elements may have used any of our builds. Put on one zero, their energies agreed within 0.13 meV per atom in nine of ten, but about one magnetic run in fifty ended in another state."}, "notes": ["A learned potential took the relaxation's first steps, and DFT finished it. No distortion of lower symmetry was looked for, except any that an order of spins or orbitals brings, so the crystal may be unstable against one.", "The hull is built from a list of measured and predicted phases of these elements, in the same method. Most of those were relaxed by a learned potential and then loosely by DFT, which in a few left the potential's cell as it was.", "A label such as Ho1 counts that element's sites, in the structure's order.", "Our list of phases has no other structure of this formula, so none was compared.", "Ho is calculated as trivalent, with its 4f electrons held in the core, so their moment and levels are left out. Its PAW file is pslibrary's, regenerated with an added f projector that was set by agreement with VASP.", "Holding 4f in the core leaves false steps in formation energy from one lanthanide to the next. In our tests against measurement, and relative to La₂O₃, the sesquioxides in plain r²SCAN are bound too weakly by 0.4 eV for each Pr, 0.25 for Nd and 0.1 for Sm, and too strongly by up to 0.1 for Tb to Er and 0.2 for Tm. Gd's and Lu's, with 4f in the valence, are 0.15 and 0.2 too weak on that scale. The steps are smaller in alloys. The energy above the hull mostly cancels these steps. A frozen 4f shell overstates the lanthanides' contraction. In our r²SCAN tests against measured cells, insulators' volumes were typically 2% too large with Pr or Nd and 1 to 2% too small with Dy to Tm, against 0.5% too large with Y, La or Lu.", "Its gap is called direct or indirect in the zone of the magnetic cell, which is twice as large as the crystal's primitive cell and folds its bands.", "r²SCAN can choose the wrong magnetic order, or give one to a crystal that really has none."], "caution": "Some of these results are doubtful; see the notes after them.", "structure": {"cell": {"a": 11.938, "b": 5.574, "c": 7.05}, "sites": [["Sr", "4c", 0.0888, 0.25, 0.0789], ["Ho", "4c", 0.2126, 0.25, 0.615], ["Ho", "4c", 0.4264, 0.25, 0.8955], ["Cu", "4c", 0.3377, 0.25, 0.2816], ["O", "4c", 0.4045, 0.25, 0.5746], ["O", "8d", 0.0665, 0.5075, 0.6665], ["O", "8d", 0.2245, 0.0056, 0.351]], "relaxed_in": "r²SCAN", "before_relaxation": {"source": "a measured one from the Crystallography Open Database", "space_group": "Pnma", "cell": {"a": 12.037, "b": 5.589, "c": 7.102}, "sites": [["Sr", "4c", 0.0888, 0.25, 0.0735], ["Ho", "4c", 0.2121, 0.25, 0.6158], ["Ho", "4c", 0.4268, 0.25, 0.8936], ["Cu", "4c", 0.339, 0.25, 0.2874], ["O", "4c", 0.4045, 0.25, 0.5672], ["O", "8d", 0.0628, 0.5137, 0.6751], ["O", "8d", 0.2289, 0.0091, 0.3512]]}}, "values": {"formation_energy_eV_per_atom": -3.027, "energy_above_hull_meV_per_atom": 28, "band_gap_eV": 1.64, "gap_is_direct": true, "least_direct_gap_eV": 1.64, "density_g_per_cm3": 7.94, "volume_Å3_per_atom": 13.03, "magnetic_order_without_4f_moments": "antiferromagnetic", "kind_of_order_is_decided_in_this_method": true, "net_moment_without_4f_moments_μB_per_formula_unit": 0.0, "dimensions_of_bonding": 3, "is_polar": false, "nearest_neighbours_Å": {"Cu–O": 1.95, "Ho–O": 2.25, "Sr–O": 2.45}, "neighbours": {"Sr": "11 O (1 at 2.45 and 10 at 2.79 to 3.25 Å) and 1 Cu at 3.16 Å", "Ho1 and Ho2": "7 O at 2.25 to 2.34 Å and 1 Cu at 2.78 to 2.92 Å", "Cu": "5 O (2 at 1.95, 2 at 1.98 and 1 at 2.21 Å) and 2 Ho at 2.78 and 2.92 Å [CuO₅ square pyramid]", "O1": "1 Cu at 2.21 Å, 2 Ho at 2.28 and 2.31 Å and 3 Sr (1 at 2.45 and 2 at 2.79 Å)", "O2 and O3": "1 Cu at 1.95 to 1.98 Å, 3 Ho at 2.25 to 2.34 Å and 2 Sr at 2.86 to 3.25 Å"}, "shortest_distances_of_other_pairs_Å": {"Ho–Ho": 3.23, "Sr–Ho": 3.58, "Sr–Sr": 3.67}, "lowest_mixture_of_other_formulas": [{"formula": "Ho2O3", "space_group": "Ia-3", "share_of_atoms": 0.556, "formation_energy_eV_per_atom": -3.946, "structure_is_from": "the Materials Project"}, {"formula": "SrCuO2", "space_group": "Cmcm", "share_of_atoms": 0.444, "formation_energy_eV_per_atom": -1.941, "structure_is_from": "the Materials Project"}], "energy_above_that_mixture_meV_per_atom": 28}, "measured": ["Measured at an unlisted temperature: a = 12.037 Å, b = 5.589 Å and c = 7.102 Å (Wong-Ng et al., Journal of Solid State Chemistry 179, 1588, 2006; COD 1529006). The relaxed volume is 1.8% smaller. In the measured cell, the relaxed fractional coordinates put every atom within 0.09 Å of its measured place.", "Measured: volume 13.27 Å³/atom (diffraction)."], "notes_on_the_results": {"notes": ["Through its 11 O, Sr shares faces with 2 Sr, 6 Ho and 3 Cu, edges with 3 Ho and 1 Cu, and corners with 6 Sr and 5 Ho. Through its 7 O, Ho1 shares faces with 3 Sr, 1 Ho and 1 Cu, edges with 1 Sr, 3 Ho and 2 Cu, and corners with 3 Sr and 4 Ho. Through its 7 O, Ho2 shares faces with 3 Sr and 1 Ho, edges with 2 Sr, 5 Ho and 1 Cu, and corners with 2 Sr and 5 Cu. Through its 5 O, Cu shares faces with 3 Sr and 1 Ho, edges with 1 Sr and 3 Ho, and corners with 5 Ho.", "The formation energy is relative to fcc Sr (ferromagnetic in r²SCAN, unlike the real metal; the moments lower that metal by about 8 meV per Sr atom), hcp Ho (taken without spin, though weak 5d moments would lower that metal by about 20 meV per atom in r²SCAN with 4f frozen), fcc Cu and O₂ molecules.", "The relaxed crystal is itself among the listed phases, one from the Materials Project, and the Materials Project or the COD lists a sample in its space group.", "Without a U, the gap in r²SCAN of a compound with moments on an open d shell can be several times too narrow."]}, "run_times": {"relaxation_and_ground_state": ["The learned potential PET-OMat, first guess at the structure, which DFT may not use (36 atoms): 13 s on 4 vCPUs (AMD EPYC).", "Our DFT code, r²SCAN single point, 20 runs (spin-polarised): from 15 s (36 atoms, 48 k-points, light settings) to 81 s (72 atoms, 48 k-points) on 16 vCPUs (AMD EPYC), summing to 12 min.", "Our DFT code, r²SCAN single point (36 atoms, 48 k-points, light settings): 33 s on 4 vCPUs (AMD EPYC).", "Our DFT code, r²SCAN relaxation (36 atoms, 48 k-points, spin-polarised, 6 steps): 37 s on 16 vCPUs (AMD EPYC).", "Our DFT code, r²SCAN single point with band energies, 3 runs (72 atoms, 48 k-points, spin-polarised): from 2.4 min (bands at 34 k-points) to 3.1 min (bands at 55 k-points) on 16 vCPUs (AMD EPYC), summing to 8.4 min.", "Together these used 5.7 vCPU-hours."]}}